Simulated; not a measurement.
{"formula": "MgBe2P2", "space_group": "P-3m1", "property": "band gap under pressure", "method": {"name": "r²SCAN, from cells of slightly less and more volume with the shape and atoms relaxed, at 0 K", "program": "dft", "known_error": "In our tests of r²SCAN on nine mostly stiff crystals without moments, the gap's dE/d ln V was on average 1.0 eV from the measured one and its dE/dP 7 meV per GPa, though a soft crystal's error per GPa can be many times that."}, "caution": "Some of these results are doubtful; see the notes after them.", "structure": {"cell": {"a": 3.645, "c": 6.203}, "sites": [["Mg", "1a", 0, 0, 0], ["Be", "2d", "1/3", "2/3", 0.3738], ["P", "2d", "1/3", "2/3", 0.7329]], "relaxed_in": "r²SCAN", "starting_structure": "a calculated one from the Materials Project"}, "values": {"gap_slope_with_pressure_meV_per_GPa": -15.4, "gap_slope_with_log_volume_eV": 1.44, "least_direct_gap_slope_with_log_volume_eV": -0.27, "hydrostatic_bulk_modulus_GPa": 93.7}, "ground_state": {"method": "r²SCAN", "program": "dft", "energy_above_hull_meV_per_atom": 0, "band_gap_eV": 1.07, "magnetic_order": "none"}, "notes_on_the_results": {"notes": ["With 2% less and more volume (steps of 0.02 in ln V), and the shape and atoms relaxed, the pressure changes by +1.94 and −1.80 GPa, which is a bulk modulus of 93.7 GPa. Each 1% of volume changes a by 0.32% and c by 0.36%.", "The r²SCAN gap changes by −31 meV when squeezed and by +27 meV when stretched, so dE/d ln V is 1.44 eV and dE/dP is −15.4 meV per GPa.", "The least direct gap changes by +5 meV when squeezed and by −6 meV when stretched, so its dE/d ln V is −0.27 eV and its dE/dP is 2.9 meV per GPa.", "A slope of under 1 eV in the volume is within the method's error, so even its sign is unsure.", "The remaining notes are on the crystal's structure and ground state.", "At its size, the gap in r²SCAN is typically 20 to 40% too narrow, by our tests, and can be under half the real one."]}, "run_times": {"this_property": ["r²SCAN relaxation in a fixed cell, 5 runs (5 atoms, 600 k-points): from 6 s (1 step) to 10 s (3 steps) on 4 vCPUs (AMD EPYC), summing to 41 s.", "r²SCAN single point with band energies, 3 runs (5 atoms): from 5 s (144 k-points, bands at 40 k-points) to 6 s (196 k-points, bands at 40 k-points) on 4 vCPUs (AMD EPYC), summing to 17 s.", "Together these used 3.9 vCPU-minutes."]}}